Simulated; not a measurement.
{"material": "CoIn₂ on ZnO(10-10)", "family": "contacts to zinc oxide and gallium oxide", "design": {"semiconductor": "ZnO", "face": "(10-10)", "contact": "CoIn2"}, "name": "CoIn₂ on ZnO(10-10)", "semiconductor": "ZnO", "semiconductor_face": "(10-10)", "contact": "CoIn2", "contact_structure": "relaxed from COD 2106591", "contact_space_group": "Fddd", "spin": "collinear, started from parallel moments", "terminating_element": null, "segregated_element": null, "method": "Periodic cells of alternating semiconductor and contact, each with two interfaces and its own orientation of the contact, which takes the strain. The learned potential PET-MAD chose each cell's endings and arrangement. Our DFT code then relaxed all but the semiconductor's middle in r²SCAN (PAW, 480 eV). A barrier joins r²SCAN's Fermi level to the bulk's HSE06 band edges through the electrostatic potential in that middle, with spin–orbit coupling in the valence edge. It and the interface energy are means of the cell's two interfaces. The interface energy is against the bulk semiconductor and the strained contact, whose strain energy is r²SCAN's, at the chemical potentials given, which are in the middle of any range that is left free, and against the pure element for any added atoms. What any stress in that crystal adds to their difference is taken out. The comparison with measurements doesn't test that strain energy. The interface energy with no reservoir has each cell at the potentials that favour it least, of those that the two crystals allow. A relaxation has settled once its forces are under 0.12 eV/Å and the next step promises under 0.03 eV, or once they are under 0.35 eV/Å and two steps have gained under 0.03 eV.", "check_against_measurements": {"summary": "This method failed its comparison with measurements on such contacts. Against published electron barriers of 28 contacts on ZnO and β-Ga₂O₃, it was 0.57 eV off (root mean square), and 0.28 eV too low on average. The difference between two contacts was 0.75 eV off, which is worse than the 0.25 eV of predicting none, as it makes barriers vary with the metal far more than measured ones do. Compounds and interface energies are unchecked. That comparison came before the search was made to favour stoichiometric faces, and a rerun of most of its cases was still worse than predicting none. The calculated gaps of ZnO and β-Ga₂O₃ are only 2.50 and 4.19 eV, against a measured 3.35 (as quoted in Allen's thesis, University of Canterbury, 2008) and 4.88 (as quoted by Mock et al., Physical Review B 96, 245205, 2017), so hole barriers are probably too low. So these values are this method's, and aren't known to be a real contact's.", "properties": {}}, "notes": ["every interface is clean and at 0 K; the search lets the outer 3 to 4 Å of each crystal mix, which for a reactive metal can take up most or all of the contact, as that may be only 11 Å thick", "the search is short and can miss the lowest arrangement, and the barriers have no image lowering or band bending", "the k-mesh is shifted to leave out the zone's centre, so states at a band's very edge aren't sampled; a negative barrier means that the Fermi level lies in the band, and its size is rough", "VASP supplied the band edges' small steps from the k-mesh to the true extrema, and the spin–orbit shift", "in choosing the cells, any more or less O than a stoichiometric face has was priced at whichever end of the semiconductor's range of chemical potentials favours it least"], "caution": "Some of these results are doubtful; see the notes after them.", "electron_barrier_eV": 0.11, "hole_barrier_eV": 2.39, "hse06_band_gap_eV": 2.5, "interface_energy_J_per_m2": 0.81, "interface_energy_with_no_reservoir_J_per_m2": 0.81, "values_are": "means over the cells", "cells_without_a_result": 1, "barrier_standard_error_eV": 0.19, "barrier_standard_error_is": "from the 0.27 eV by which such a contact's cells usually scatter", "chemical_potentials_against_the_elements_eV": {"Zn": -1.64, "O": -1.64, "Co": 0.04, "In": 0.04}, "cells": [{"contact_face": "(001)", "contact_strains_percent": [4.5, -1.7], "area_angstrom2": 50.8, "formula": "Co12In28O48Zn48", "electron_barrier_eV": 0.08, "hole_barrier_eV": 2.42, "interface_energy_J_per_m2": 0.81, "k_mesh": [6, 4, 1], "largest_force_eV_per_angstrom": 0.325, "relaxation_settled": true, "thickest_mixed_layer_angstrom": 0.0, "contact_atoms": 40, "contact_atoms_over_3.6_angstrom_from_the_semiconductors": 32, "structure_from_the_learned_potential": {"lattice_angstrom": [[0.0, 5.226, 0.0], [-9.716, 0.0, 0.0], [-3.245, -0.003, 37.868]], "species": ["In", "In", "Co", "Co", "Co", "Co", "In", "In", "In", "In", "In", "In", "Zn", "O", "O", "Zn", "O", "Zn", "O", "Zn", "Zn", "Zn", "O", "O", "Zn", "O", "O", "O", "Zn", "Zn", "O", "O", "O", "Zn", "Zn", "Zn", "Zn", "O", "Zn", "O", "Zn", "O", "Zn", "O", "Zn", "O", "Zn", "O", "Zn", "O", "Zn", "O", "Zn", "O", "Zn", "O", "Zn", "O", "Zn", "O", "Zn", "O", "Zn", "O", "Zn", "O", "Zn", "O", "Zn", "O", "Zn", "O", "Zn", "O", "Zn", "O", "Zn", "O", "Zn", "O", "Zn", "O", "Zn", "O", "Zn", "Zn", "Zn", "O", "O", "O", "Zn", "Zn", "O", "O", "O", "Zn", "O", "O", "Zn", "Zn", "Zn", "O", "Zn", "O", "Zn", "O", "O", "Zn", "In", "In", "In", "In", "In", "In", "Co", "Co", "Co", "Co", "In", "In", "In", "In", "In", "In", "In", "In", "Co", "Co", "Co", "Co", "In", "In", "In", "In", "In", "In"], "cartesian_positions_angstrom": [[-7.278, 1.536, -15.299], [-2.4, 4.285, -15.24], [-2.447, 1.696, -14.642], [-7.237, 4.126, -14.642], [-4.842, 0.301, -14.614], [-9.688, 2.907, -14.421], [-4.852, 2.919, -14.022], [-9.67, 0.273, -13.909], [-6.407, 0.288, -12.554], [-3.336, 0.381, -12.533], [-1.562, 2.823, -12.426], [-8.038, 2.82, -12.42], [-1.688, 5.216, -10.316], [-1.607, 3.198, -10.314], [-8.108, 3.276, -10.299], [-8.046, 0.05, -10.285], [-4.86, 3.255, -10.224], [-4.861, 5.157, -10.103], [-0.021, 0.597, -9.451], [-9.707, 2.589, -9.352], [-3.286, 2.603, -9.349], [-6.44, 2.623, -9.35], [-3.224, 0.627, -9.253], [-6.484, 0.646, -9.246], [-0.006, 5.212, -7.502], [-9.717, 3.229, -7.515], [-3.226, 3.228, -7.472], [-6.49, 3.235, -7.466], [-3.23, 5.202, -7.387], [-6.488, 5.209, -7.385], [-8.135, 0.626, -6.544], [-1.588, 0.624, -6.54], [-4.857, 0.628, -6.512], [-4.858, 2.609, -6.54], [-1.612, 2.604, -6.537], [-8.105, 2.607, -6.535], [-4.858, -0.004, -4.641], [-4.858, 3.244, -4.676], [-1.615, 0.002, -4.656], [-1.617, 3.247, -4.681], [-8.102, 0.004, -4.659], [-8.099, 3.248, -4.68], [-6.478, 2.62, -3.74], [-6.478, 0.64, -3.74], [-3.239, 2.62, -3.74], [-3.239, 0.64, -3.74], [0.0, 2.62, -3.74], [0.0, 0.64, -3.74], [-3.239, 0.008, -1.87], [-3.239, 3.253, -1.87], [0.0, 0.008, -1.87], [0.0, 3.253, -1.87], [-6.478, 0.008, -1.87], [-6.478, 3.253, -1.87], [-4.858, 2.62, -0.935], [-4.858, 0.64, -0.935], [-1.619, 2.62, -0.935], [-1.619, 0.64, -0.935], [-8.097, 2.62, -0.935], [-8.097, 0.64, -0.935], [-1.619, 0.008, 0.935], [-1.619, 3.253, 0.935], [-8.097, 0.008, 0.935], [-8.097, 3.253, 0.935], [-4.858, 0.008, 0.935], [-4.858, 3.253, 0.935], [-3.239, 2.62, 1.87], [-3.239, 0.64, 1.87], [0.0, 2.62, 1.87], [0.0, 0.64, 1.87], [-6.478, 2.62, 1.87], [-6.478, 0.64, 1.87], [0.0, 0.008, 3.74], [0.0, 3.253, 3.74], [-6.478, 0.008, 3.74], [-6.478, 3.253, 3.74], [-3.239, 0.008, 3.74], [-3.239, 3.253, 3.74], [-1.624, 2.619, 4.66], [-1.622, 0.637, 4.679], [-8.097, 2.611, 4.642], [-8.097, 0.633, 4.675], [-4.854, 2.617, 4.658], [-4.856, 0.636, 4.68], [-1.628, 5.225, 6.535], [-4.85, 5.221, 6.537], [-8.096, 5.227, 6.54], [-8.093, 3.247, 6.511], [-4.824, 3.242, 6.54], [-1.656, 3.244, 6.544], [-0.007, 2.604, 7.385], [-6.466, 2.597, 7.389], [-0.013, 0.63, 7.463], [-6.464, 0.622, 7.472], [-3.24, 0.622, 7.516], [-3.242, 2.606, 7.505], [-0.004, 3.27, 9.245], [-6.456, 3.251, 9.253], [-9.677, 5.247, 9.347], [-6.523, 5.227, 9.35], [-3.229, 5.211, 9.352], [-3.255, 3.217, 9.451], [-8.094, 2.558, 10.098], [-8.098, 0.656, 10.22], [-1.563, 2.671, 10.281], [-1.629, 0.67, 10.299], [-4.844, 0.597, 10.316], [-4.922, 2.612, 10.317], [-1.563, 0.218, 12.419], [-4.798, 0.205, 12.423], [-6.576, 2.997, 12.532], [-9.65, 2.907, 12.557], [-3.194, 2.883, 13.901], [-8.092, 0.303, 14.015], [-3.211, 0.29, 14.419], [-8.08, 2.908, 14.61], [-0.762, 1.515, 14.638], [-5.684, 4.307, 14.642], [-5.639, 1.669, 15.234], [-0.803, 4.151, 15.296], [-7.247, 4.166, 16.796], [-2.415, 1.535, 16.744], [-8.913, 1.647, 16.799], [-4.035, 4.267, 16.74], [-0.811, 4.215, 18.288], [-5.644, 1.592, 18.273], [-8.077, 0.29, 18.874], [-3.233, 2.9, 18.863], [-8.079, 2.907, 18.989], [-3.234, 0.291, 19.001], [-0.809, 1.603, 19.576], [-5.642, 4.205, 19.591], [-7.249, 1.553, 21.068], [-2.417, 4.146, 21.12], [-8.918, 4.261, 21.067], [-4.042, 1.655, 21.128]]}, "structure_relaxed_in_r2scan": {"lattice_angstrom": [[0.0, 5.226, 0.0], [-9.716, 0.0, 0.0], [-3.236, -0.016, 38.175]], "species": ["In", "In", "Co", "Co", "Co", "Co", "In", "In", "In", "In", "In", "In", "Zn", "O", "O", "Zn", "O", "Zn", "O", "Zn", "Zn", "Zn", "O", "O", "Zn", "O", "O", "O", "Zn", "Zn", "O", "O", "O", "Zn", "Zn", "Zn", "Zn", "O", "Zn", "O", "Zn", "O", "Zn", "O", "Zn", "O", "Zn", "O", "Zn", "O", "Zn", "O", "Zn", "O", "Zn", "O", "Zn", "O", "Zn", "O", "Zn", "O", "Zn", "O", "Zn", "O", "Zn", "O", "Zn", "O", "Zn", "O", "Zn", "O", "Zn", "O", "Zn", "O", "Zn", "O", "Zn", "O", "Zn", "O", "Zn", "Zn", "Zn", "O", "O", "O", "Zn", "Zn", "O", "O", "O", "Zn", "O", "O", "Zn", "Zn", "Zn", "O", "Zn", "O", "Zn", "O", "O", "Zn", "In", "In", "In", "In", "In", "In", "Co", "Co", "Co", "Co", "In", "In", "In", "In", "In", "In", "In", "In", "Co", "Co", "Co", "Co", "In", "In", "In", "In", "In", "In"], "cartesian_positions_angstrom": [[-7.283, 1.572, -15.408], [-2.406, 4.302, -15.367], [-2.459, 1.697, -14.69], [-7.237, 4.179, -14.666], [-4.838, 0.329, -14.662], [-9.694, 2.92, -14.497], [-4.853, 2.942, -14.005], [-9.686, 0.303, -13.946], [-6.397, 0.335, -12.551], [-3.302, 0.384, -12.536], [-1.612, 2.922, -12.446], [-8.044, 2.859, -12.432], [-1.692, 5.212, -10.289], [-1.598, 3.212, -10.283], [-8.112, 3.294, -10.286], [-8.03, 0.051, -10.26], [-4.86, 3.284, -10.186], [-4.85, 5.189, -10.14], [-0.012, 0.608, -9.443], [-9.705, 2.6, -9.351], [-3.273, 2.626, -9.348], [-6.449, 2.646, -9.35], [-3.226, 0.65, -9.248], [-6.473, 0.67, -9.245], [-0.003, 5.22, -7.517], [-9.714, 3.24, -7.497], [-3.224, 3.243, -7.449], [-6.493, 3.249, -7.447], [-3.234, 5.215, -7.403], [-6.48, 5.22, -7.402], [-8.131, 0.633, -6.542], [-1.586, 0.631, -6.538], [-4.856, 0.641, -6.505], [-4.858, 2.619, -6.544], [-1.61, 2.61, -6.538], [-8.105, 2.612, -6.534], [-4.858, -0.002, -4.649], [-4.858, 3.249, -4.667], [-1.615, 0.005, -4.667], [-1.617, 3.251, -4.671], [-8.102, 0.006, -4.67], [-8.099, 3.252, -4.669], [-6.478, 2.62, -3.74], [-6.478, 0.64, -3.74], [-3.239, 2.62, -3.74], [-3.239, 0.64, -3.74], [0.0, 2.62, -3.74], [0.0, 0.64, -3.74], [-3.239, 0.008, -1.87], [-3.239, 3.253, -1.87], [0.0, 0.008, -1.87], [0.0, 3.253, -1.87], [-6.478, 0.008, -1.87], [-6.478, 3.253, -1.87], [-4.858, 2.62, -0.935], [-4.858, 0.64, -0.935], [-1.619, 2.62, -0.935], [-1.619, 0.64, -0.935], [-8.097, 2.62, -0.935], [-8.097, 0.64, -0.935], [-1.619, 0.008, 0.935], [-1.619, 3.253, 0.935], [-8.097, 0.008, 0.935], [-8.097, 3.253, 0.935], [-4.858, 0.008, 0.935], [-4.858, 3.253, 0.935], [-3.239, 2.62, 1.87], [-3.239, 0.64, 1.87], [0.0, 2.62, 1.87], [0.0, 0.64, 1.87], [-6.478, 2.62, 1.87], [-6.478, 0.64, 1.87], [0.0, 0.008, 3.74], [0.0, 3.253, 3.74], [-6.478, 0.008, 3.74], [-6.478, 3.253, 3.74], [-3.239, 0.008, 3.74], [-3.239, 3.253, 3.74], [-1.624, 2.618, 4.667], [-1.622, 0.639, 4.666], [-8.097, 2.61, 4.646], [-8.097, 0.635, 4.664], [-4.853, 2.616, 4.665], [-4.856, 0.638, 4.668], [-1.626, 5.223, 6.53], [-4.85, 5.221, 6.534], [-8.097, 5.23, 6.54], [-8.095, 3.252, 6.502], [-4.824, 3.243, 6.535], [-1.654, 3.245, 6.54], [-0.003, 2.605, 7.396], [-6.472, 2.601, 7.395], [-0.015, 0.636, 7.441], [-6.463, 0.63, 7.443], [-3.236, 0.626, 7.489], [-3.242, 2.605, 7.512], [0.005, 3.281, 9.238], [-6.464, 3.262, 9.239], [-9.687, 5.257, 9.343], [-6.513, 5.237, 9.341], [-3.227, 5.211, 9.341], [-3.251, 3.221, 9.437], [-8.088, 2.574, 10.129], [-8.099, 0.669, 10.181], [-1.553, 2.666, 10.254], [-1.634, 0.682, 10.272], [-4.837, 0.599, 10.27], [-4.93, 2.599, 10.284], [-1.566, 0.238, 12.413], [-4.85, 0.301, 12.427], [-6.541, 2.99, 12.516], [-9.636, 2.942, 12.532], [-3.208, 2.905, 13.914], [-8.091, 0.321, 13.977], [-3.216, 0.297, 14.471], [-8.077, 2.933, 14.638], [-0.758, 1.555, 14.64], [-5.699, 4.302, 14.663], [-5.644, 1.681, 15.341], [-0.806, 4.174, 15.382], [-7.247, 4.199, 16.84], [-2.395, 1.528, 16.784], [-8.925, 1.672, 16.839], [-4.059, 4.258, 16.776], [-0.803, 4.201, 18.376], [-5.658, 1.606, 18.372], [-8.083, 0.32, 19.044], [-3.24, 2.875, 19.083], [-8.078, 2.928, 19.099], [-3.239, 0.26, 19.058], [-0.807, 1.588, 19.767], [-5.661, 4.219, 19.769], [-7.245, 1.581, 21.307], [-2.392, 4.136, 21.359], [-8.923, 4.281, 21.304], [-4.059, 1.643, 21.365]]}}, {"contact_face": "(001)", "contact_strains_percent": [7.0, -4.0], "area_angstrom2": 50.8, "formula": "Co12In28O48Zn48", "electron_barrier_eV": 0.15, "hole_barrier_eV": 2.35, "interface_energy_J_per_m2": 0.8, "k_mesh": [6, 4, 1], "largest_force_eV_per_angstrom": 0.091, "relaxation_settled": true, "thickest_mixed_layer_angstrom": 0.0, "contact_atoms": 40, "contact_atoms_over_3.6_angstrom_from_the_semiconductors": 32, "structure_from_the_learned_potential": {"lattice_angstrom": [[0.0, 5.226, 0.0], [-9.716, 0.0, 0.0], [2.43, -1.319, 37.897]], "species": ["In", "In", "Co", "Co", "Co", "Co", "In", "In", "In", "In", "In", "In", "O", "Zn", "O", "Zn", "O", "Zn", "O", "Zn", "Zn", "Zn", "O", "O", "Zn", "O", "O", "O", "Zn", "Zn", "O", "O", "O", "Zn", "Zn", "Zn", "Zn", "O", "Zn", "O", "Zn", "O", "Zn", "O", "Zn", "O", "Zn", "O", "Zn", "O", "Zn", "O", "Zn", "O", "Zn", "O", "Zn", "O", "Zn", "O", "Zn", "O", "Zn", "O", "Zn", "O", "Zn", "O", "Zn", "O", "Zn", "O", "Zn", "O", "Zn", "O", "Zn", "O", "Zn", "O", "Zn", "O", "Zn", "O", "Zn", "Zn", "Zn", "O", "O", "O", "Zn", "Zn", "O", "O", "O", "Zn", "O", "O", "Zn", "Zn", "Zn", "O", "Zn", "O", "Zn", "O", "Zn", "O", "In", "In", "In", "In", "In", "In", "Co", "Co", "Co", "Co", "In", "In", "In", "In", "In", "In", "In", "In", "Co", "Co", "Co", "Co", "In", "In", "In", "In", "In", "In"], "cartesian_positions_angstrom": [[-2.464, 1.552, -15.299], [-7.332, 4.3, -15.227], [-4.888, 0.312, -14.708], [-7.277, 1.715, -14.576], [-2.49, 4.135, -14.574], [-0.041, 2.921, -14.482], [-4.88, 2.934, -14.028], [-0.068, 0.287, -13.898], [-3.358, 0.305, -12.557], [-6.364, 0.388, -12.534], [-8.171, 2.849, -12.428], [-1.692, 2.812, -12.422], [-8.12, 3.2, -10.313], [-8.035, 5.213, -10.305], [-1.612, 3.28, -10.305], [-1.679, 0.051, -10.282], [-4.863, 3.262, -10.215], [-4.86, 5.169, -10.124], [-9.703, 0.598, -9.45], [-0.019, 2.59, -9.351], [-6.436, 2.605, -9.349], [-3.283, 2.627, -9.349], [-6.497, 0.629, -9.255], [-3.236, 0.649, -9.246], [-9.715, 5.213, -7.5], [-0.002, 3.229, -7.515], [-6.494, 3.229, -7.471], [-3.227, 3.236, -7.464], [-6.488, 5.204, -7.389], [-3.233, 5.21, -7.387], [-1.586, 0.626, -6.543], [-8.131, 0.624, -6.541], [-4.862, 0.63, -6.512], [-4.86, 2.61, -6.541], [-8.107, 2.603, -6.537], [-1.613, 2.606, -6.534], [-4.858, -0.003, -4.642], [-4.858, 3.245, -4.676], [-1.615, 0.004, -4.658], [-1.617, 3.248, -4.679], [-8.101, 0.002, -4.657], [-8.099, 3.246, -4.681], [-6.478, 2.62, -3.74], [-6.478, 0.64, -3.74], [-3.239, 2.62, -3.74], [-3.239, 0.64, -3.74], [0.0, 2.62, -3.74], [0.0, 0.64, -3.74], [-3.239, 0.008, -1.87], [-3.239, 3.253, -1.87], [0.0, 0.008, -1.87], [0.0, 3.253, -1.87], [-6.478, 0.008, -1.87], [-6.478, 3.253, -1.87], [-4.858, 2.62, -0.935], [-4.858, 0.64, -0.935], [-1.619, 2.62, -0.935], [-1.619, 0.64, -0.935], [-8.097, 2.62, -0.935], [-8.097, 0.64, -0.935], [-1.619, 0.008, 0.935], [-1.619, 3.253, 0.935], [-8.097, 0.008, 0.935], [-8.097, 3.253, 0.935], [-4.858, 0.008, 0.935], [-4.858, 3.253, 0.935], [-3.239, 2.62, 1.87], [-3.239, 0.64, 1.87], [0.0, 2.62, 1.87], [0.0, 0.64, 1.87], [-6.478, 2.62, 1.87], [-6.478, 0.64, 1.87], [0.0, 0.008, 3.74], [0.0, 3.253, 3.74], [-6.478, 0.008, 3.74], [-6.478, 3.253, 3.74], [-3.239, 0.008, 3.74], [-3.239, 3.253, 3.74], [-1.615, 2.619, 4.66], [-1.617, 0.637, 4.678], [-8.101, 2.617, 4.658], [-8.099, 0.635, 4.68], [-4.858, 2.611, 4.643], [-4.859, 0.633, 4.676], [-1.612, 5.224, 6.534], [-8.107, 5.22, 6.536], [-4.86, 5.228, 6.542], [-4.859, 3.248, 6.513], [-8.128, 3.241, 6.541], [-1.582, 3.244, 6.543], [-3.23, 2.604, 7.388], [-6.485, 2.597, 7.39], [-3.226, 0.63, 7.463], [-6.494, 0.622, 7.471], [-0.001, 0.622, 7.515], [-9.712, 2.606, 7.502], [-3.229, 3.272, 9.247], [-6.497, 3.251, 9.254], [-6.435, 5.227, 9.348], [-3.28, 5.25, 9.348], [-0.016, 5.211, 9.351], [-9.698, 3.219, 9.448], [-4.858, 2.568, 10.116], [-4.861, 0.661, 10.211], [-1.672, 2.671, 10.28], [-1.61, 0.675, 10.305], [-8.031, 2.608, 10.308], [-8.118, 0.595, 10.317], [-1.688, 0.19, 12.417], [-8.171, 0.23, 12.427], [-6.371, 3.004, 12.536], [-3.369, 2.908, 12.551], [-0.07, 2.888, 13.874], [-4.885, 0.313, 14.022], [-0.036, 0.298, 14.48], [-2.492, 1.514, 14.558], [-7.28, 4.325, 14.582], [-4.896, 2.916, 14.706], [-7.336, 1.682, 15.226], [-2.461, 4.156, 15.279], [-0.926, 1.598, 16.721], [-5.812, 4.237, 16.823], [-3.981, 1.605, 16.809], [-8.847, 4.223, 16.728], [-7.314, 1.612, 18.383], [-2.47, 4.213, 18.342], [-4.909, 0.318, 18.913], [-0.012, 2.903, 18.839], [-2.445, 1.598, 18.984], [-7.332, 4.229, 19.046], [-4.891, 2.924, 19.558], [-0.037, 0.294, 19.489], [-6.428, 0.312, 21.175], [-1.539, 2.909, 21.071], [-3.371, 0.309, 21.086], [-8.222, 2.901, 21.153]]}, "structure_relaxed_in_r2scan": {"lattice_angstrom": [[0.0, 5.226, 0.0], [-9.716, 0.0, 0.0], [2.439, -1.323, 38.049]], "species": ["In", "In", "Co", "Co", "Co", "Co", "In", "In", "In", "In", "In", "In", "O", "Zn", "O", "Zn", "O", "Zn", "O", "Zn", "Zn", "Zn", "O", "O", "Zn", "O", "O", "O", "Zn", "Zn", "O", "O", "O", "Zn", "Zn", "Zn", "Zn", "O", "Zn", "O", "Zn", "O", "Zn", "O", "Zn", "O", "Zn", "O", "Zn", "O", "Zn", "O", "Zn", "O", "Zn", "O", "Zn", "O", "Zn", "O", "Zn", "O", "Zn", "O", "Zn", "O", "Zn", "O", "Zn", "O", "Zn", "O", "Zn", "O", "Zn", "O", "Zn", "O", "Zn", "O", "Zn", "O", "Zn", "O", "Zn", "Zn", "Zn", "O", "O", "O", "Zn", "Zn", "O", "O", "O", "Zn", "O", "O", "Zn", "Zn", "Zn", "O", "Zn", "O", "Zn", "O", "Zn", "O", "In", "In", "In", "In", "In", "In", "Co", "Co", "Co", "Co", "In", "In", "In", "In", "In", "In", "In", "In", "Co", "Co", "Co", "Co", "In", "In", "In", "In", "In", "In"], "cartesian_positions_angstrom": [[-2.458, 1.577, -15.382], [-7.32, 4.297, -15.34], [-4.888, 0.326, -14.743], [-7.294, 1.687, -14.594], [-2.477, 4.18, -14.601], [-0.036, 2.916, -14.539], [-4.881, 2.939, -14.006], [-0.051, 0.3, -13.941], [-3.364, 0.346, -12.547], [-6.387, 0.364, -12.526], [-8.122, 2.949, -12.444], [-1.704, 2.838, -12.433], [-8.124, 3.19, -10.283], [-8.025, 5.192, -10.289], [-1.611, 3.293, -10.289], [-1.683, 0.046, -10.255], [-4.862, 3.272, -10.177], [-4.867, 5.185, -10.179], [-9.702, 0.598, -9.442], [-0.02, 2.59, -9.352], [-6.443, 2.608, -9.348], [-3.274, 2.635, -9.352], [-6.494, 0.633, -9.251], [-3.241, 0.658, -9.248], [-9.714, 5.212, -7.516], [-0.005, 3.232, -7.498], [-6.496, 3.233, -7.448], [-3.224, 3.241, -7.446], [-6.483, 5.204, -7.408], [-3.239, 5.211, -7.408], [-1.586, 0.625, -6.542], [-8.131, 0.623, -6.537], [-4.861, 0.633, -6.505], [-4.86, 2.612, -6.546], [-8.108, 2.602, -6.539], [-1.614, 2.605, -6.535], [-4.858, -0.004, -4.651], [-4.858, 3.246, -4.666], [-1.615, 0.004, -4.67], [-1.617, 3.249, -4.668], [-8.101, 0.001, -4.668], [-8.1, 3.247, -4.67], [-6.478, 2.62, -3.74], [-6.478, 0.64, -3.74], [-3.239, 2.62, -3.74], [-3.239, 0.64, -3.74], [0.0, 2.62, -3.74], [0.0, 0.64, -3.74], [-3.239, 0.008, -1.87], [-3.239, 3.253, -1.87], [0.0, 0.008, -1.87], [0.0, 3.253, -1.87], [-6.478, 0.008, -1.87], [-6.478, 3.253, -1.87], [-4.858, 2.62, -0.935], [-4.858, 0.64, -0.935], [-1.619, 2.62, -0.935], [-1.619, 0.64, -0.935], [-8.097, 2.62, -0.935], [-8.097, 0.64, -0.935], [-1.619, 0.008, 0.935], [-1.619, 3.253, 0.935], [-8.097, 0.008, 0.935], [-8.097, 3.253, 0.935], [-4.858, 0.008, 0.935], [-4.858, 3.253, 0.935], [-3.239, 2.62, 1.87], [-3.239, 0.64, 1.87], [0.0, 2.62, 1.87], [0.0, 0.64, 1.87], [-6.478, 2.62, 1.87], [-6.478, 0.64, 1.87], [0.0, 0.008, 3.74], [0.0, 3.253, 3.74], [-6.478, 0.008, 3.74], [-6.478, 3.253, 3.74], [-3.239, 0.008, 3.74], [-3.239, 3.253, 3.74], [-1.614, 2.617, 4.667], [-1.617, 0.638, 4.664], [-8.101, 2.615, 4.665], [-8.1, 0.636, 4.666], [-4.858, 2.609, 4.648], [-4.858, 0.634, 4.662], [-1.613, 5.22, 6.53], [-8.107, 5.216, 6.534], [-4.859, 5.227, 6.541], [-4.86, 3.249, 6.5], [-8.13, 3.239, 6.532], [-1.584, 3.242, 6.536], [-3.237, 2.602, 7.4], [-6.482, 2.594, 7.4], [-3.224, 0.633, 7.436], [-6.494, 0.624, 7.44], [-0.003, 0.623, 7.488], [-9.713, 2.602, 7.51], [-3.24, 3.276, 9.237], [-6.495, 3.25, 9.241], [-6.44, 5.224, 9.338], [-3.273, 5.252, 9.34], [-0.017, 5.206, 9.339], [-9.699, 3.216, 9.433], [-4.868, 2.576, 10.161], [-4.86, 0.663, 10.167], [-1.682, 2.668, 10.248], [-1.608, 0.688, 10.266], [-8.026, 2.583, 10.28], [-8.12, 0.58, 10.267], [-1.705, 0.214, 12.399], [-8.12, 0.327, 12.424], [-6.389, 2.974, 12.506], [-3.367, 2.958, 12.514], [-0.051, 2.906, 13.893], [-4.878, 0.323, 13.967], [-0.037, 0.291, 14.499], [-2.475, 1.562, 14.548], [-7.287, 4.298, 14.579], [-4.892, 2.936, 14.708], [-7.322, 1.678, 15.318], [-2.453, 4.182, 15.336], [-0.914, 1.589, 16.75], [-5.788, 4.253, 16.84], [-3.985, 1.604, 16.82], [-8.861, 4.227, 16.758], [-7.311, 1.621, 18.392], [-2.473, 4.221, 18.349], [-4.899, 0.321, 18.974], [-0.014, 2.906, 18.911], [-2.446, 1.612, 19.032], [-7.331, 4.23, 19.081], [-4.882, 2.932, 19.648], [-0.043, 0.29, 19.6], [-6.43, 0.312, 21.247], [-1.545, 2.904, 21.169], [-3.343, 0.323, 21.176], [-8.206, 2.897, 21.237]]}}], "notes_on_the_results": {"notes": ["at electron barriers under 0.37 eV the Fermi level is inside r²SCAN's own conduction band, whose electrons may hold the barrier up", "the learned potential has this contact's own cell up to 6% from r²SCAN's, so its choice of cells is less sure", "the learned potential has no spin; in r²SCAN the moments were started parallel, and some may have turned over; no other start was tried, though another order may lie lower, and the real crystal may be antiferromagnetic or nonmagnetic"]}, "run_times": ["structure search with the learned potential PET-MAD, 3 runs (131 to 136 atoms): 372 to 718 s each on 16 vCPUs (AMD EPYC, Intel Xeon).", "r²SCAN relaxation in our DFT code, 2 runs (136 atoms): 959 to 1,925 s each on 16 vCPUs (Intel Xeon).", "r²SCAN single point in our DFT code (136 atoms): 1,050 s on 60 vCPUs (AMD EPYC).", "r²SCAN relaxation in our DFT code, with no result: 16,735 s on 16 vCPUs (Intel Xeon).", "r²SCAN single point in our DFT code (136 atoms): 877 s on 60 vCPUs (Intel Xeon).", "r²SCAN relaxation of the bulk contact, strained and unstrained, in our DFT code, 2 runs (12 atoms): 804 to 1,061 s each on 4 vCPUs (AMD EPYC)."]}